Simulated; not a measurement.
{"formula": "K3Bi2ScSe6", "space_group": "C2/m", "property": "electric field gradients and quadrupole couplings", "method": {"name": "r²SCAN+rVV10", "program": "dft", "known_error": "In our tests on 74 crystals, 83 quadrupole couplings of various elements lay typically 10% from the measured ones, and within 25% four times in five, though small ones can be far off."}, "notes": ["The gradients are for atoms at rest. Vzz is the tensor's principal value of largest size. A coupling is the size of eQVzz/h, for the isotope's tabulated quadrupole moment Q (Stone, IAEA, INDC(NDS)-0833, 2021, and for Bi arXiv:2503.19488). A site's number counts its element's sites in the structure's order. The gradients are calculated with harder PAW data than usual, which can change the gradients at elements other than Bi by about a tenth.", "Spin–orbit coupling is left out, which can move the gradients at and beside Bi. In our tests it moved some heavy elements' by next to nothing, and Bi's in Bi₂Se₃ by over half.", "The remaining notes are on the crystal's structure and ground state.", "Without spin–orbit coupling, the gap in r²SCAN+rVV10 of a compound of Pb, Bi or Po can be far wider than the real one, as it is in PbTe and Bi₂Te₃.", "With spin–orbit coupling a gap in r²SCAN+rVV10 is usually too narrow, so it needn't be nearer the real one than the gap without."], "structure": {"cell": {"a": 7.243, "b": 12.543, "c": 7.923, "beta": 107.78}, "sites": [["K", "2a", 0, 0, 0], ["K", "4g", 0, 0.327, 0], ["Bi", "4h", 0, 0.1658, 0.5], ["Sc", "2d", 0, 0.5, 0.5], ["Se", "4i", 0.2561, 0, 0.7095], ["Se", "8j", 0.226, 0.3429, 0.7071]], "relaxed_in": "r²SCAN+rVV10", "starting_structure": "a calculated one from the Alexandria database"}, "values": {"sites": {"K1": {"Vzz_1e21_V_per_m2": -1.52, "asymmetry": 0.08, "isotope": "39K", "quadrupole_coupling_size_MHz": 2.22, "highest_NQR_line_MHz": 1.11}, "K2": {"Vzz_1e21_V_per_m2": -1.4, "asymmetry": 0.04, "isotope": "39K", "quadrupole_coupling_size_MHz": 2.05, "highest_NQR_line_MHz": 1.02}, "Bi": {"Vzz_1e21_V_per_m2": -1.93, "asymmetry": 0.02, "Vzz_axis": "at 57° to its shortest bond (to Se)", "isotope": "209Bi", "quadrupole_coupling_size_MHz": 19.7, "highest_NQR_line_MHz": 3.29}, "Sc": {"Vzz_1e21_V_per_m2": 0.44, "asymmetry": 0.33, "isotope": "45Sc", "quadrupole_coupling_size_MHz": 2.34, "highest_NQR_line_MHz": 0.495}, "Se1": {"Vzz_1e21_V_per_m2": -10.6, "asymmetry": 0.07}, "Se2": {"Vzz_1e21_V_per_m2": -10.3, "asymmetry": 0.02}}}, "ground_state": {"method": "r²SCAN+rVV10", "program": "dft", "energy_above_hull_meV_per_atom": 5, "magnetic_order": "none"}, "notes_on_the_results": {"notes": ["By Löwdin's projections, Bi's p orbital along the axis of Vzz holds 0.77 electrons, and the two across it 0.74 each on average. These counts move charge from anions to cations, so they compare only between sites with like neighbours, and to about 0.03 electron. In our tests an imbalance of under 0.2 electron followed the gradient poorly."]}, "run_times": {"this_property": ["r²SCAN+rVV10 single point with electric field gradients (12 atoms, 5×5×5 k-mesh, 800 eV cutoff): 30 s on 16 vCPUs (AMD EPYC).", "r²SCAN+rVV10 single point (12 atoms, 5×5×5 k-mesh): 28 s on 16 vCPUs (Intel Xeon).", "Together these used 15 vCPU-minutes."]}}